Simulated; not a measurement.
{"material": "amorphous Ta₀.₆La₀.₄O₂.₁ on Si", "family": "amorphous insulators on silicon, germanium and other cubic channels", "design": {"channel": "Si", "host": "Ta", "guest": "La", "share": 0.4, "nitrogen": 0}, "what": "one periodic stack of amorphous Ta₀.₆La₀.₄O₂.₁ and Si(001), with two interfaces", "formula": "La14Ta20O87Si88", "method": "A stack is periodic, with two abrupt interfaces on Si(001), and has no native oxide, interlayer, hydrogen or fixed charge. The insulator has just enough extra anions to take the electrons of the faces' cut bonds. The insulator was melted and quenched between the faces by the learned potential PET-MAD, with every mass set to 25 u, under restraints that keep the channel whole, its back bonds free of anions, the anions apart and the film unpolarised. Then r²SCAN relaxed it for up to about eight steps at one k-point, with the channel's inner planes held, and lined up the two sides by the potentials at their atoms. The insulator's edges are medians over 6 cells of the glass alone, which PET-MAD quenched and r²SCAN relaxed. They are from PBE0 with 1/ε∞ of exact exchange, in one snapshot of PET-MAD's zero-point and 300 K vibrations. The channel's edges are HSE06's at r²SCAN's lattice, with the valence edge raised as spin–orbit coupling raises r²SCAN's. The code is our DFT code, but for the channel's lattice and spin–orbit shift and the glass's ε∞, which are VASP's.", "check_against_measurements": {"summary": "This method failed its check, against internal photoemission from one group on 12 channels and photoemission from seven groups on silicon. Between channels, a change in the insulator's conduction edge over the channel's valence edge was 0.68 eV off (root mean square), where 0.5 was allowed and predicting no change gives 0.70. A change of insulator was 0.69 eV off for electrons, against 0.64, and 0.87 for holes, against 0.92. Without silica, both were about twice as far off as predicting no change. Against internal photoemission, the conduction edges of insulators other than silica lay 0.5 eV too low on silicon, on average, and 0.5 eV too high on germanium. Barriers for holes were 0.7 eV too high on average, and Al₂O₃'s and HfO₂'s on silicon 0.9 to 2.3 eV too high. Nine of the alloy channels weren't compared, SiGe among them. The channel's gap, which the barrier for electrons subtracts, is unchecked, as are the density, the permittivity and the bonds.", "properties": {}}, "caveats": ["The potential feels no long-range field, and it sets where the ions near the interface end up, and so the interface's dipole. Melting eight pairs again in r²SCAN moved their mean barriers by up to 0.7 eV, and the standard errors leave that out.", "A stack has a gap if r²SCAN gives it over 0.3 eV at its one k-point. The others are averaged in, and the mean is unsound if they are the majority.", "By our own rule, a cell is partly crystallised if its cations' strongest Bragg peak is over half a perfect crystal's. Glassy ones have 0.15 to 0.4 of it, and some lie between.", "The hybrid's gaps of these glasses can miss those of real films by about 2 eV either way. Silica's is 9.9 eV against a measured 8.9 (Afanas'ev and Stesmans, 2000)."], "against_photoemission": "This very pair wasn't compared. In the check's Ta₂O₅ on Si, the barrier for holes is 0.53 eV above one group's measured value. This design may miss by another amount.", "this_stack": {"electron_barrier_ev": 0.926, "hole_barrier_ev": 3.823, "r2scan_gap_at_one_k_point_ev": 1.068}, "mean_of_all_stacks": {"electron_barrier_ev": 1.12, "hole_barrier_ev": 3.628, "percent_with_a_gap": 90.0}, "partly_crystallised": false, "strongest_bragg_peak_of_the_cations": 0.341, "mean_atom_of_the_channel_faces": {"bonds_to_insulator_anions": 2.062, "bonds_to_insulator_cations": 0.0, "bonds_along_the_face": 0.0, "share_with_under_four_bonds": 0.0}, "largest_force_left_ev_angstrom": 0.068, "quench_ps": 13.8, "structure_from_learned_potential": {"lattice_angstrom": [[10.88, 0.0, 0.0], [0.0, 10.88, 0.0], [0.0, 0.0, 31.028]], "sites_fractional": [["Si", 0.98, 0.9786, 0.4327], ["Si", 0.2841, 0.2527, 0.4479], ["Si", 0.0327, 0.5225, 0.4402], ["Si", 0.2215, 0.7454, 0.4397], ["Si", 0.5286, 0.0049, 0.4307], ["Si", 0.7175, 0.2206, 0.4451], ["Si", 0.4792, 0.4728, 0.4391], ["Si", 0.7833, 0.7686, 0.4383], ["Si", 0.1361, 0.3672, 0.4011], ["Si", 0.3775, 0.1211, 0.3956], ["Si", 0.1193, 0.871, 0.3899], ["Si", 0.3742, 0.6292, 0.3996], ["Si", 0.6232, 0.3671, 0.3961], ["Si", 0.8693, 0.131, 0.3974], ["Si", 0.641, 0.8677, 0.3909], ["Si", 0.8856, 0.6216, 0.3946], ["Si", 0.0026, 0.253, 0.3541], ["Si", 0.25, 0.0009, 0.3509], ["Si", 0.9969, 0.7465, 0.3479], ["Si", 0.2517, 0.4995, 0.3536], ["Si", 0.4985, 0.248, 0.3506], ["Si", 0.7556, 0.0044, 0.3496], ["Si", 0.5, 0.7471, 0.352], ["Si", 0.7496, 0.4983, 0.3527], ["Si", 0.125, 0.125, 0.3068], ["Si", 0.375, 0.375, 0.3068], ["Si", 0.125, 0.625, 0.3068], ["Si", 0.375, 0.875, 0.3068], ["Si", 0.625, 0.125, 0.3068], ["Si", 0.875, 0.375, 0.3068], ["Si", 0.625, 0.625, 0.3068], ["Si", 0.875, 0.875, 0.3068], ["Si", 0.0, 0.0, 0.263], ["Si", 0.25, 0.25, 0.263], ["Si", 0.0, 0.5, 0.263], ["Si", 0.25, 0.75, 0.263], ["Si", 0.5, 0.0, 0.263], ["Si", 0.75, 0.25, 0.263], ["Si", 0.5, 0.5, 0.263], ["Si", 0.75, 0.75, 0.263], ["Si", 0.125, 0.375, 0.2191], ["Si", 0.375, 0.125, 0.2191], ["Si", 0.125, 0.875, 0.2191], ["Si", 0.375, 0.625, 0.2191], ["Si", 0.625, 0.375, 0.2191], ["Si", 0.875, 0.125, 0.2191], ["Si", 0.625, 0.875, 0.2191], ["Si", 0.875, 0.625, 0.2191], ["Si", 0.0, 0.25, 0.1753], ["Si", 0.25, 0.0, 0.1753], ["Si", 0.0, 0.75, 0.1753], ["Si", 0.25, 0.5, 0.1753], ["Si", 0.5, 0.25, 0.1753], ["Si", 0.75, 0.0, 0.1753], ["Si", 0.5, 0.75, 0.1753], ["Si", 0.75, 0.5, 0.1753], ["Si", 0.125, 0.125, 0.1315], ["Si", 0.375, 0.375, 0.1315], ["Si", 0.125, 0.625, 0.1315], ["Si", 0.375, 0.875, 0.1315], ["Si", 0.625, 0.125, 0.1315], ["Si", 0.875, 0.375, 0.1315], ["Si", 0.625, 0.625, 0.1315], ["Si", 0.875, 0.875, 0.1315], ["Si", 0.996, 0.0055, 0.0864], ["Si", 0.2514, 0.2478, 0.0859], ["Si", 0.9977, 0.5003, 0.0895], ["Si", 0.2481, 0.753, 0.0891], ["Si", 0.4998, 0.9981, 0.0857], ["Si", 0.7499, 0.2564, 0.0878], ["Si", 0.4955, 0.5055, 0.0857], ["Si", 0.7416, 0.757, 0.0864], ["Si", 0.1241, 0.38, 0.0452], ["Si", 0.3741, 0.12, 0.0403], ["Si", 0.1247, 0.8782, 0.0453], ["Si", 0.3729, 0.6402, 0.0429], ["Si", 0.6295, 0.3842, 0.0431], ["Si", 0.8764, 0.1389, 0.0421], ["Si", 0.6164, 0.8729, 0.0372], ["Si", 0.8689, 0.6254, 0.0478], ["Si", 0.9881, 0.284, 0.9966], ["Si", 0.2637, 0.9703, 0.9968], ["Si", 0.0082, 0.7346, 0.0071], ["Si", 0.2149, 0.5381, 0.0045], ["Si", 0.5194, 0.2425, 0.0022], ["Si", 0.723, 0.0399, 0.0019], ["Si", 0.4732, 0.7624, 0.9843], ["Si", 0.7733, 0.4938, 0.9978], ["O", 0.6178, 0.1092, 0.4526], ["O", 0.6885, 0.7348, 0.713], ["O", 0.0704, 0.8738, 0.5484], ["Ta", 0.881, 0.2736, 0.6636], ["O", 0.3463, 0.9251, 0.7664], ["O", 0.6841, 0.0921, 0.8783], ["O", 0.4615, 0.26, 0.5548], ["Ta", 0.886, 0.8978, 0.9202], ["O", 0.3984, 0.6893, 0.723], ["Ta", 0.4761, 0.88, 0.5283], ["O", 0.6318, 0.553, 0.6631], ["O", 0.9326, 0.7939, 0.9663], ["La", 0.6399, 0.2123, 0.7265], ["La", 0.4216, 0.5011, 0.5466], ["O", 0.7469, 0.8492, 0.8919], ["O", 0.7064, 0.6146, 0.7861], ["O", 0.1418, 0.1023, 0.5589], ["La", 0.6247, 0.652, 0.8963], ["O", 0.7819, 0.3795, 0.71], ["Ta", 0.5663, 0.9587, 0.8942], ["O", 0.3015, 0.1619, 0.6236], ["O", 0.5251, 0.9398, 0.6983], ["O", 0.3374, 0.4422, 0.7042], ["La", 0.2012, 0.8093, 0.7228], ["O", 0.9231, 0.0513, 0.8065], ["Ta", 0.2693, 0.0645, 0.7891], ["O", 0.5415, 0.0464, 0.6217], ["O", 0.858, 0.2939, 0.8718], ["O", 0.2407, 0.3653, 0.5646], ["O", 0.9458, 0.0338, 0.8826], ["O", 0.0922, 0.4232, 0.744], ["Ta", 0.3862, 0.5434, 0.7564], ["O", 0.1981, 0.0353, 0.9565], ["La", 0.0699, 0.9843, 0.6207], ["O", 0.7168, 0.7299, 0.6101], ["O", 0.742, 0.7119, 0.4843], ["O", 0.2013, 0.8079, 0.8388], ["O", 0.3986, 0.5334, 0.6206], ["O", 0.9708, 0.4932, 0.8157], ["O", 0.0421, 0.2721, 0.9475], ["O", 0.8661, 0.9452, 0.6062], ["O", 0.1895, 0.1547, 0.7478], ["O", 0.7472, 0.2765, 0.4918], ["O", 0.7461, 0.1584, 0.6625], ["O", 0.2681, 0.1796, 0.494], ["O", 0.5585, 0.4481, 0.8912], ["Ta", 0.4786, 0.4673, 0.6655], ["La", 0.1958, 0.1797, 0.9052], ["O", 0.8816, 0.39, 0.9848], ["O", 0.6169, 0.1371, 0.9832], ["O", 0.5424, 0.8396, 0.9385], ["Ta", 0.8678, 0.6305, 0.8097], ["O", 0.5364, 0.8713, 0.8456], ["La", 0.7628, 0.4919, 0.5023], ["O", 0.351, 0.8547, 0.9814], ["O", 0.1322, 0.6308, 0.455], ["O", 0.468, 0.3308, 0.9636], ["O", 0.094, 0.9399, 0.7737], ["O", 0.4454, 0.7197, 0.5402], ["O", 0.3202, 0.413, 0.7943], ["O", 0.7704, 0.9949, 0.7355], ["La", 0.7194, 0.9093, 0.6583], ["Ta", 0.7247, 0.5686, 0.7197], ["O", 0.0605, 0.0293, 0.4736], ["O", 0.0105, 0.1758, 0.6423], ["Ta", 0.4098, 0.4638, 0.9263], ["O", 0.0151, 0.8186, 0.8866], ["O", 0.3417, 0.9821, 0.5463], ["O", 0.3759, 0.6186, 0.8886], ["O", 0.9365, 0.1852, 0.7221], ["La", 0.2009, 0.2673, 0.6865], ["O", 0.242, 0.8394, 0.4807], ["Ta", 0.2943, 0.2107, 0.5623], ["O", 0.8565, 0.5774, 0.6677], ["O", 0.0269, 0.3954, 0.6639], ["O", 0.1157, 0.29, 0.8363], ["O", 0.1778, 0.0433, 0.8431], ["O", 0.3745, 0.373, 0.458], ["O", 0.3398, 0.3428, 0.8898], ["O", 0.8977, 0.5982, 0.7447], ["O", 0.9326, 0.7902, 0.8083], ["La", 0.8297, 0.8191, 0.5483], ["O", 0.4442, 0.0764, 0.8956], ["O", 0.823, 0.6076, 0.8676], ["O", 0.8638, 0.5948, 0.5645], ["O", 0.2596, 0.4815, 0.9585], ["O", 0.9596, 0.4723, 0.4807], ["Ta", 0.9384, 0.0252, 0.7412], ["O", 0.8091, 0.3649, 0.6179], ["Ta", 0.0444, 0.9184, 0.8367], ["Ta", 0.4172, 0.0383, 0.6639], ["O", 0.7091, 0.209, 0.803], ["O", 0.4926, 0.6224, 0.9601], ["O", 0.5461, 0.5164, 0.4831], ["O", 0.6298, 0.9222, 0.5471], ["O", 0.4791, 0.9143, 0.4692], ["O", 0.2211, 0.6186, 0.7781], ["Ta", 0.1706, 0.9729, 0.5168], ["O", 0.1179, 0.6435, 0.6849], ["O", 0.5543, 0.4859, 0.7354], ["O", 0.8813, 0.8789, 0.4547], ["O", 0.4197, 0.1664, 0.7034], ["O", 0.7593, 0.5496, 0.9492], ["Ta", 0.009, 0.5296, 0.7013], ["O", 0.0998, 0.6271, 0.9872], ["O", 0.4416, 0.6447, 0.8062], ["O", 0.2694, 0.9422, 0.6659], ["O", 0.7991, 0.0062, 0.9578], ["O", 0.4057, 0.1544, 0.804], ["O", 0.5376, 0.3174, 0.6499], ["La", 0.5427, 0.8209, 0.7638], ["Ta", 0.758, 0.5617, 0.6099], ["Ta", 0.8182, 0.1512, 0.8453], ["O", 0.1645, 0.5396, 0.856], ["La", 0.9396, 0.4613, 0.908], ["O", 0.9966, 0.9291, 0.6952], ["Ta", 0.1411, 0.4273, 0.8054], ["La", 0.5162, 0.2585, 0.8559], ["O", 0.6381, 0.4826, 0.5735], ["Ta", 0.2811, 0.6594, 0.8396], ["La", 0.6405, 0.2214, 0.5903]]}, "structure_after_r2scan": {"lattice_angstrom": [[10.88, 0.0, 0.0], [0.0, 10.88, 0.0], [0.0, 0.0, 31.028]], "sites_fractional": [["Si", 0.9817, 0.975, 0.4325], ["Si", 0.2861, 0.2541, 0.4456], ["Si", 0.0322, 0.5189, 0.4381], ["Si", 0.2204, 0.7397, 0.4379], ["Si", 0.53, 0.0009, 0.4309], ["Si", 0.7172, 0.2173, 0.4458], ["Si", 0.4802, 0.4722, 0.4377], ["Si", 0.7841, 0.7663, 0.4372], ["Si", 0.1371, 0.3655, 0.4], ["Si", 0.3791, 0.1177, 0.3958], ["Si", 0.1203, 0.8694, 0.3894], ["Si", 0.3751, 0.6275, 0.3989], ["Si", 0.6246, 0.3648, 0.3962], ["Si", 0.8707, 0.1295, 0.3985], ["Si", 0.6417, 0.8658, 0.3907], ["Si", 0.8854, 0.62, 0.3939], ["Si", 0.002, 0.2517, 0.3537], ["Si", 0.25, 0.0004, 0.3505], ["Si", 0.9964, 0.7461, 0.3475], ["Si", 0.2518, 0.4987, 0.3529], ["Si", 0.4988, 0.2464, 0.3504], ["Si", 0.7561, 0.0042, 0.3498], ["Si", 0.4997, 0.7469, 0.3515], ["Si", 0.749, 0.4972, 0.3522], ["Si", 0.125, 0.125, 0.3068], ["Si", 0.375, 0.375, 0.3068], ["Si", 0.125, 0.625, 0.3068], ["Si", 0.375, 0.875, 0.3068], ["Si", 0.625, 0.125, 0.3068], ["Si", 0.875, 0.375, 0.3068], ["Si", 0.625, 0.625, 0.3068], ["Si", 0.875, 0.875, 0.3068], ["Si", 0.0, 0.0, 0.263], ["Si", 0.25, 0.25, 0.263], ["Si", 0.0, 0.5, 0.263], ["Si", 0.25, 0.75, 0.263], ["Si", 0.5, 0.0, 0.263], ["Si", 0.75, 0.25, 0.263], ["Si", 0.5, 0.5, 0.263], ["Si", 0.75, 0.75, 0.263], ["Si", 0.125, 0.375, 0.2191], ["Si", 0.375, 0.125, 0.2191], ["Si", 0.125, 0.875, 0.2191], ["Si", 0.375, 0.625, 0.2191], ["Si", 0.625, 0.375, 0.2191], ["Si", 0.875, 0.125, 0.2191], ["Si", 0.625, 0.875, 0.2191], ["Si", 0.875, 0.625, 0.2191], ["Si", 0.0, 0.25, 0.1753], ["Si", 0.25, 0.0, 0.1753], ["Si", 0.0, 0.75, 0.1753], ["Si", 0.25, 0.5, 0.1753], ["Si", 0.5, 0.25, 0.1753], ["Si", 0.75, 0.0, 0.1753], ["Si", 0.5, 0.75, 0.1753], ["Si", 0.75, 0.5, 0.1753], ["Si", 0.125, 0.125, 0.1315], ["Si", 0.375, 0.375, 0.1315], ["Si", 0.125, 0.625, 0.1315], ["Si", 0.375, 0.875, 0.1315], ["Si", 0.625, 0.125, 0.1315], ["Si", 0.875, 0.375, 0.1315], ["Si", 0.625, 0.625, 0.1315], ["Si", 0.875, 0.875, 0.1315], ["Si", 0.9973, 0.0043, 0.0867], ["Si", 0.252, 0.2464, 0.0862], ["Si", 0.9981, 0.4988, 0.0897], ["Si", 0.2491, 0.752, 0.0888], ["Si", 0.5007, 0.996, 0.0854], ["Si", 0.7515, 0.2556, 0.0879], ["Si", 0.4956, 0.5049, 0.0862], ["Si", 0.7417, 0.7564, 0.0865], ["Si", 0.1239, 0.3768, 0.0454], ["Si", 0.3734, 0.1178, 0.0405], ["Si", 0.1251, 0.8775, 0.0451], ["Si", 0.3732, 0.6366, 0.0424], ["Si", 0.629, 0.3832, 0.0437], ["Si", 0.8778, 0.1366, 0.0421], ["Si", 0.617, 0.8698, 0.0361], ["Si", 0.8683, 0.6235, 0.0483], ["Si", 0.9875, 0.2824, 0.9973], ["Si", 0.2651, 0.9673, 0.9967], ["Si", 0.0103, 0.7304, 0.0084], ["Si", 0.215, 0.5334, 0.0052], ["Si", 0.5213, 0.2383, 0.0038], ["Si", 0.725, 0.0368, 0.0026], ["Si", 0.472, 0.7566, 0.9851], ["Si", 0.7722, 0.492, 0.9986], ["O", 0.6175, 0.1056, 0.4533], ["O", 0.6777, 0.732, 0.7065], ["O", 0.0764, 0.8664, 0.5486], ["Ta", 0.8824, 0.2758, 0.66], ["O", 0.3473, 0.931, 0.7668], ["O", 0.6917, 0.0825, 0.8785], ["O", 0.465, 0.2533, 0.5529], ["Ta", 0.8864, 0.8903, 0.9215], ["O", 0.4054, 0.6987, 0.7222], ["Ta", 0.485, 0.8797, 0.5291], ["O", 0.6321, 0.533, 0.6587], ["O", 0.9329, 0.788, 0.9676], ["La", 0.6761, 0.1756, 0.7259], ["La", 0.424, 0.4994, 0.5452], ["O", 0.748, 0.837, 0.894], ["O", 0.7036, 0.6173, 0.7814], ["O", 0.1467, 0.0971, 0.5575], ["La", 0.618, 0.6453, 0.895], ["O", 0.7892, 0.3788, 0.7043], ["Ta", 0.5716, 0.9509, 0.8933], ["O", 0.3078, 0.1633, 0.6215], ["O", 0.5478, 0.9916, 0.703], ["O", 0.341, 0.4409, 0.7047], ["La", 0.2093, 0.809, 0.72], ["O", 0.9301, 0.0445, 0.8054], ["Ta", 0.2569, 0.0654, 0.787], ["O", 0.544, 0.0381, 0.6192], ["O", 0.8683, 0.2847, 0.8705], ["O", 0.2443, 0.3637, 0.5585], ["O", 0.9486, 0.0226, 0.882], ["O", 0.0941, 0.4258, 0.7399], ["Ta", 0.3866, 0.5494, 0.754], ["O", 0.1998, 0.0315, 0.9556], ["La", 0.0751, 0.9842, 0.6191], ["O", 0.7102, 0.7237, 0.6059], ["O", 0.7422, 0.7092, 0.4834], ["O", 0.2035, 0.7985, 0.8412], ["O", 0.408, 0.4796, 0.6201], ["O", 0.9678, 0.4857, 0.8117], ["O", 0.0411, 0.2705, 0.9478], ["O", 0.8754, 0.9321, 0.6058], ["O", 0.1452, 0.1342, 0.747], ["O", 0.7435, 0.2695, 0.4938], ["O", 0.7625, 0.147, 0.6537], ["O", 0.2707, 0.1807, 0.492], ["O", 0.5572, 0.4371, 0.8907], ["Ta", 0.4885, 0.4339, 0.6679], ["La", 0.1906, 0.172, 0.904], ["O", 0.8804, 0.388, 0.9852], ["O", 0.6199, 0.1355, 0.9841], ["O", 0.5403, 0.8325, 0.9372], ["Ta", 0.8628, 0.6229, 0.8071], ["O", 0.5476, 0.8661, 0.8434], ["La", 0.7644, 0.4866, 0.4997], ["O", 0.3513, 0.8518, 0.981], ["O", 0.1286, 0.6288, 0.4544], ["O", 0.4689, 0.3255, 0.9647], ["O", 0.0966, 0.9189, 0.7745], ["O", 0.4523, 0.7207, 0.5428], ["O", 0.3192, 0.4271, 0.7952], ["O", 0.7961, 0.9817, 0.7323], ["La", 0.7108, 0.907, 0.6516], ["Ta", 0.7222, 0.5699, 0.7155], ["O", 0.0635, 0.023, 0.4739], ["O", 0.0221, 0.1771, 0.6437], ["Ta", 0.4088, 0.4544, 0.9273], ["O", 0.0122, 0.8058, 0.8871], ["O", 0.3469, 0.9809, 0.5442], ["O", 0.3747, 0.6051, 0.8867], ["O", 0.9182, 0.1878, 0.7209], ["La", 0.1924, 0.268, 0.687], ["O", 0.2442, 0.8316, 0.4796], ["Ta", 0.2961, 0.2089, 0.5578], ["O", 0.854, 0.5829, 0.6638], ["O", 0.0252, 0.4023, 0.659], ["O", 0.1208, 0.2787, 0.8289], ["O", 0.1772, 0.033, 0.8419], ["O", 0.3755, 0.3738, 0.4572], ["O", 0.338, 0.332, 0.8911], ["O", 0.8941, 0.5951, 0.7416], ["O", 0.9303, 0.7804, 0.8096], ["La", 0.838, 0.812, 0.5455], ["O", 0.4495, 0.0686, 0.8934], ["O", 0.8123, 0.5914, 0.864], ["O", 0.8649, 0.5918, 0.5613], ["O", 0.259, 0.4766, 0.9588], ["O", 0.9596, 0.4637, 0.4782], ["Ta", 0.9618, 0.0285, 0.74], ["O", 0.8102, 0.3615, 0.6131], ["Ta", 0.0464, 0.9036, 0.8374], ["Ta", 0.4152, 0.0564, 0.6619], ["O", 0.7104, 0.1944, 0.8031], ["O", 0.4898, 0.6161, 0.959], ["O", 0.5462, 0.5168, 0.4819], ["O", 0.6401, 0.9266, 0.5466], ["O", 0.4829, 0.9091, 0.4697], ["O", 0.2237, 0.6256, 0.7741], ["Ta", 0.1754, 0.9638, 0.5157], ["O", 0.1141, 0.6497, 0.6818], ["O", 0.5559, 0.4902, 0.7324], ["O", 0.8832, 0.8752, 0.4547], ["O", 0.3681, 0.1623, 0.7067], ["O", 0.7574, 0.546, 0.9494], ["Ta", 0.0066, 0.5331, 0.6972], ["O", 0.1024, 0.6248, 0.9877], ["O", 0.4449, 0.6455, 0.8047], ["O", 0.297, 0.9327, 0.6621], ["O", 0.7991, 0.0014, 0.9579], ["O", 0.3809, 0.1677, 0.8043], ["O", 0.5462, 0.277, 0.6589], ["La", 0.5438, 0.827, 0.7622], ["Ta", 0.7565, 0.5576, 0.6062], ["Ta", 0.8254, 0.1414, 0.8449], ["O", 0.1593, 0.534, 0.8528], ["La", 0.9311, 0.4578, 0.9088], ["O", 0.0284, 0.9385, 0.694], ["Ta", 0.137, 0.4235, 0.8023], ["La", 0.5148, 0.2509, 0.8552], ["O", 0.6395, 0.4766, 0.5695], ["Ta", 0.2826, 0.6497, 0.8378], ["La", 0.6468, 0.2112, 0.5856]]}, "definitions": "The barrier for holes is the channel's valence edge less the insulator's, and that for electrons is the insulator's conduction edge less the channel's. By our own rule, the glass's valence edge passes over one filled level for every 20 anions, which in oxides usually puts it 0.2 to 0.7 eV under the highest, and with nitrogen can put it further. Its conduction edge passes over up to as many empty levels that are spread over fewer than ten atoms.", "run_times": ["r²SCAN and HSE06 on the channel's crystal in our DFT code (8 atoms): 26 s on 16 vCPUs (Intel Xeon).", "melt, quench and vibrations of the glass with PET-MAD, 6 runs (93 atoms): 1,301 to 1,402 s each on 4 vCPUs (AMD EPYC).", "r²SCAN relaxation of the glass in our DFT code, 6 runs (93 atoms): 274 to 782 s each on 16 vCPUs (AMD EPYC, Intel Xeon).", "levels of the glass in our DFT code, once with HSE06 and twice with dielectric-dependent PBE0, 6 runs (93 atoms): 253 to 1,895 s each on 16 vCPUs (AMD EPYC, Intel Xeon).", "melt and quench of the insulator on the channel with PET-MAD, 10 runs (209 atoms): 446 to 1,319 s each on 16 vCPUs (AMD EPYC, Intel Xeon).", "r²SCAN relaxation of the stack in our DFT code, 10 runs (209 atoms): 156 to 554 s each on 16 vCPUs (AMD EPYC, Intel Xeon)."]}